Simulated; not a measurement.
{"formula": "Al(NH3)2I3", "space_group": "C2/m", "property": "effective masses", "method": {"name": "r²SCAN+rVV10 without spin–orbit coupling or phonons, as the bare bands' conductivity masses, averaged over each edge's carriers at 300 K", "program": "The DFT code and BoltzTraP2 26.3.1", "known_error": "In our tests against HSE06 with spin–orbit coupling, r²SCAN's mean masses were 8% off for the electrons of 12 semiconductors and 13% off for the holes of nine, which were mostly too light."}, "notes": ["A carrier's mass is the harmonic mean over directions.", "The distance to the next band is the least at one k-point, among the states within 0.1 eV of the edge.", "Spin–orbit coupling on its heavy atoms can change the masses markedly.", "Coordinates of k are in the reciprocal axes of the conventional cell.", "The remaining notes are on the crystal's structure and ground state.", "The gap in r²SCAN+rVV10 is typically 20 to 30% too narrow, by our tests."], "values": {"electron_mass_mₑ": 0.43, "electron_masses_by_direction_mₑ": {"normal to the bc plane": 0.29, "along b": 0.42, "along c": 0.88}, "electron_density_of_states_mass_mₑ": 0.46, "effective_density_of_conduction_states_at_300_K_per_cm3": 7.8e+18, "conduction_bottom_at": "Γ", "distance_to_the_next_conduction_band_eV": 1.59, "hole_mass_mₑ": 1.9, "hole_masses_by_direction_mₑ": {"normal to the bc plane": 1.0, "along b": 1.6, "along c": 38}, "hole_density_of_states_mass_mₑ": 4.2, "effective_density_of_valence_states_at_300_K_per_cm3": 2.2e+20, "valence_top_at": "zone-boundary point k = (0.5, 0.5, −0.5)", "distance_to_the_next_valence_band_eV": 0.43}, "structure": {"cell": {"a": 11.984, "b": 5.642, "c": 7.806, "beta": 129.05}, "sites": [["Al", "2a", 0, 0, 0], ["N", "4i", 0.0125, 0, 0.758], ["H", "4i", 0.0869, 0, 0.3938], ["H", "8j", 0.0666, 0.1459, 0.7659], ["I", "2b", 0, 0.5, 0], ["I", "4i", 0.292, 0, 0.2967]], "relaxed_in": "r²SCAN+rVV10", "starting_structure": "a calculated one, made by putting other elements into a structure from the Materials Project or the Crystallography Open Database and relaxing it with the learned potential PET-OMat"}, "ground_state": {"method": "r²SCAN+rVV10", "program": "dft", "energy_above_hull_meV_per_atom": 32, "magnetic_order": "none"}, "run_times": {"this_property": ["r²SCAN+rVV10 single point with band energies, 5 runs (12 atoms, 45 k-points): from 8 s (bands at 82 k-points) to 24 s (bands at 320 k-points) on 16 vCPUs (Intel Xeon), summing to 64 s.", "BoltzTraP2, band interpolation and Boltzmann transport (12 atoms, 3 bands, 596 irreducible k-points): 5 s on 4 vCPUs (AMD EPYC).", "Together these used 17 vCPU-minutes."]}}